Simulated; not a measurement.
{"formula": "Cu5Zn7Ga", "space_group": "Imm2", "property": "optical response and colour of a metal", "method": {"name": "r²SCAN", "program": "dft", "known_error": "In our tests on 21 metals, its reflectance near 633 nm missed the measured one by 4 percentage points in the median, but by 19 to 28 in copper, TiN and AuAl₂, and in an earlier test by 38 in VN."}, "notes": ["The spectrum is that of independent particles, without local fields or spin–orbit coupling. The free electrons' damping isn't calculated, but taken as 0.1 eV. The transitions between bands are smeared by 0.1 eV, and their lifetimes, which would smooth peaks and dips, are left out.", "A reflectance is a flat surface's at normal incidence, and the colour is that of its mirror reflection in daylight. They and ε are means over polarisations. The film is free-standing and has that mean ε, and the sunlight is AM1.5G. The sphere is far smaller than the wavelength, and a value for a range is a mean over photon energy.", "r²SCAN puts the filled d bands of Cu too high, so any transitions from them begin too low, in a true metal by some tenths of an eV.", "The lowest plasmon is taken as the first energy at which ε₁ rises through zero with an ε₂ under 2, or under 5 if that zero is sharp. The strongest peak of energy loss can lie far higher. Over 8 eV ε₁ often grazes zero, so the plasmon can be many eV wide, and another zero could have counted. Its energy hasn't been tested against measurement."], "values": {"unscreened_plasma_energy_of_free_electrons_eV": 5.25, "least_unscreened_plasma_energy_over_polarisations_eV": 4.75, "polarisation_of_plasmon_and_onset": "along c", "lowest_plasmon_eV": 12.72, "interband_onset_eV": null, "reflectance_percent": {"450 nm": 78, "550 nm": 81, "633 nm": 81, "650 nm": 80}, "permittivity_at_633_nm": {"ε1": -31, "ε2": 27}, "interband_ε2": {"0.5 eV": 98, "0.75 eV": 102, "1 eV": 95, "1.25 eV": 67, "1.5 eV": 48, "2 eV": 25, "3 eV": 8.2, "5 eV": 4.9}, "plasmonic_quality_−ε1/ε2_at_633_nm": 1.1, "colour_CIELAB": {"L*": 92, "a*": -1, "b*": 2, "C*": 2}, "sunlight_absorbed_by_an_opaque_piece_percent": 21, "daylight_through_a_10_nm_film_percent": 15, "width_of_hyperbolic_range_eV": 0.0, "absorption_of_a_small_sphere_in_water_um2_per_um3": {"400 to 700 nm": 9.2, "700 to 1350 nm": 1.9}, "mean_interband_ε2_from_800_to_2500_nm": 82}, "structure": {"cell": {"a": 4.9, "b": 8.412, "c": 8.628}, "sites": [["Cu", "2a", 0, 0, 0], ["Cu", "8e", 0.2455, 0.2565, 0.0029], ["Zn", "2a", 0, 0, 0.505], ["Zn", "2b", 0, 0.5, 0.1616], ["Zn", "2b", 0, 0.5, 0.8544], ["Zn", "4d", 0, 0.1726, 0.2498], ["Zn", "4d", 0, 0.1739, 0.7571], ["Ga", "2b", 0, 0.5, 0.5325]], "relaxed_in": "r²SCAN", "starting_structure": "a calculated one from the Alexandria database"}, "ground_state": {"method": "r²SCAN", "program": "dft", "energy_above_hull_meV_per_atom": 82, "magnetic_order": "none"}, "notes_on_the_results": {"notes": ["The free electrons' plasma energy is 5.25 eV (5.1 along a, 4.7 along b and 5.9 along c). The plasmon is given for light polarised along c, where the crystal conducts best. With the transitions between bands, the lowest plasmon lies at 12.72 eV, where that polarisation's ε₁ rises through zero and ε₂, with the free electrons' part, is 1.0.", "For light polarised along c, the ε₂ of the transitions between bands is already over 1 at 0.3 eV, the lowest energy that is looked at, so no onset is given. A clear window, in which it stays under 1 just above the plasmon, is looked for only where the plasmon lies under 5 eV.", "At 633 nm, depending on the polarisation, it reflects 81% along a, 79% along b and 82% along c, a contrast of 2 points by the unrounded values.", "The absorption of a small sphere of it in water has no strong, clear peak between 0.5 and 5 eV, but rises to 104 μm² per μm³ by 5 eV. The sphere's plasmon needs ε₁ near −3.5 and a small ε₂.", "From 0.60 eV to 0.88 eV, ε₁ is negative for one polarisation and positive for another. But to count as hyperbolic it has to be larger in size than ε₂ in both, and no such range is 0.05 eV wide. Within that stretch it comes nearest at 0.69 eV, where ε is −7.4 + 84i along a, 13 + 114i along b and −38 + 115i along c.", "The remaining notes are on the crystal's structure and ground state.", "The crystal's relaxation began in space group Cm with 13 atoms in the primitive cell, and ended within 0.03 Å of the higher symmetry of space group Imm2."]}, "run_times": {"this_property": ["r²SCAN single point with independent-particle optics (13 atoms, 360 k-points, 153 bands, k·p interpolation between the k-points): 2.1 min on 16 vCPUs (Intel Xeon)."]}}